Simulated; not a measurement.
{"formula": "SrV2O6", "space_group": "C222", "property": "Seebeck coefficient against doping and temperature", "of": {"carriers": "holes"}, "method": {"name": "Boltzmann equation at a constant relaxation time, on r²SCAN's bands with spin–orbit coupling", "program": "The DFT code and BoltzTraP2 26.3.1", "known_error": "In our only tests with gaps over 1 eV in r²SCAN, on three oxides and TiCoSb, whose gaps reach 2.2 eV, it fell short of all 14 measured coefficients, typically by a third."}, "notes": ["BoltzTraP2 interpolated the bands from 50 k-points that symmetry leaves distinct, and misses further points near the edges by about 2 meV.", "Each mass is that of one parabolic band with as many holes and the same conductivity or Seebeck coefficient.", "The values without an axis are for grains of all orientations side by side.", "While one sign of carrier conducts, the coefficient depends on how the relaxation time changes with energy, and not on its length. The second set of values has scattering in proportion to the density of states, which in doped crystals missed measurements by more, nearly always falling short, and sometimes had the wrong sign.", "Doping only moves the Fermi level in the static crystal's bands, which is crude at 10²¹ per cm³. Phonon drag and polarons are left out, and whether the crystal can be so doped or so heated isn't calculated.", "The remaining notes are on the crystal's structure and ground state.", "In our tests on thirteen oxides of pentavalent V, the gap in r²SCAN was from 13% narrower than the measured one to 30% wider, and more often wider."], "caution": "Some of these results are doubtful; see the notes after them.", "structure": {"cell": {"a": 8.253, "b": 12.369, "c": 7.64}, "sites": [["Sr", "2a", 0, 0, 0], ["Sr", "4h", 0, 0.1708, 0.5], ["V", "4k", 0.25, 0.25, 0.9222], ["V", "8l", 0.184, 0.4298, 0.2598], ["O", "4j", 0, 0.5, 0.239], ["O", "8l", 0.0865, 0.2373, 0.8015], ["O", "8l", 0.1604, 0.0105, 0.7002], ["O", "8l", 0.1786, 0.3425, 0.4202], ["O", "8l", 0.2435, 0.3702, 0.0547]], "relaxed_in": "r²SCAN", "starting_structure": "a guess, made by putting other elements into another crystal's structure, and relaxing or resizing it with learned potentials"}, "values": {"net_doping_per_cm3": [1e+18, 1e+19, 1e+20, 1e+21], "seebeck_coefficient_microvolt_per_K": {"300 K": [699, 501, 307, 135], "600 K": [790, 591, 393, 199], "900 K": [835, 637, 439, 242]}, "seebeck_coefficient_with_scattering_by_density_of_states_microvolt_per_K": {"300 K": [607, 409, 214, 44], "600 K": [720, 521, 324, 132], "900 K": [780, 582, 384, 189]}, "seebeck_coefficient_by_axis_microvolt_per_K": {"a": {"300 K": [712, 514, 318, 137], "600 K": [785, 586, 388, 190], "900 K": [823, 625, 426, 228]}, "b": {"300 K": [648, 450, 256, 88], "600 K": [774, 575, 378, 193], "900 K": [853, 655, 458, 268]}, "c": {"300 K": [708, 510, 317, 158], "600 K": [812, 614, 416, 223], "900 K": [854, 655, 457, 260]}}, "conductivity_over_relaxation_time_1e18_per_ohm_m_s": {"300 K": [0.0041, 0.041, 0.39, 2.9], "600 K": [0.0018, 0.018, 0.18, 1.6], "900 K": [0.0011, 0.011, 0.11, 1.0]}, "conductivity_over_relaxation_time_by_axis_1e18_per_ohm_m_s": {"a": {"300 K": [0.0075, 0.075, 0.73, 5.8], "600 K": [0.0035, 0.035, 0.34, 3.0], "900 K": [0.002, 0.02, 0.2, 1.8]}, "b": {"300 K": [0.0023, 0.023, 0.21, 1.1], "600 K": [0.00077, 0.0077, 0.075, 0.61], "900 K": [0.00047, 0.0047, 0.047, 0.43]}, "c": {"300 K": [0.0025, 0.025, 0.24, 1.8], "600 K": [0.0013, 0.013, 0.13, 1.2], "900 K": [0.00087, 0.0087, 0.086, 0.81]}}, "fermi_level_below_the_valence_band_top_eV": {"300 K": [-0.15, -0.09, -0.03, 0.04], "600 K": [-0.38, -0.26, -0.14, -0.02], "900 K": [-0.63, -0.45, -0.27, -0.09]}, "conductivity_mass_in_electron_masses": {"300 K": [6.9, 6.9, 7.2, 9.7], "600 K": [15, 15, 16, 18], "900 K": [25, 25, 25, 28]}, "seebeck_mass_in_electron_masses": {"300 K": [4.9, 4.9, 5.0, 5.3], "600 K": [5.0, 5.0, 4.9, 4.8], "900 K": [4.7, 4.7, 4.7, 4.6]}, "highest_power_factor_over_relaxation_time_1e10_W_per_m_K2_s": {"300 K": 5.6, "600 K": 6.3, "900 K": 6.0}, "doping_at_that_power_factor_per_cm3": {"300 K": 6e+20, "600 K": 1e+21, "900 K": 1e+21}, "seebeck_coefficient_at_that_power_factor_microvolt_per_K": {"300 K": 174, "600 K": 199, "900 K": 242}, "gap_of_these_bands_eV": 3.19}, "ground_state": {"method": "r²SCAN", "program": "dft", "energy_above_hull_meV_per_atom": 1, "magnetic_order": "none"}, "notes_on_the_results": {"notes": ["The holes are so heavy that they may hop rather than move in bands, which the calculation assumes.", "The bands have a gap of 3.19 eV, against a gap of 3.19 eV without spin–orbit coupling.", "Within 0.3 eV of their top, the valence bands have maxima at Γ (one valley), at the zone-boundary point k = (0, 1, 0) (one valley, 0.04 eV lower), at a point near k = (0, 0.4, 0) (2 valleys, in one spin–orbit branch, 0.07 eV lower), at Γ (one valley, in one spin–orbit branch, 0.07 eV lower) and further off at other points. Here k is in the reciprocal axes of the conventional cell. Valleys with a barrier of under 15 meV between them count as one. Where the coupling parts the spins, a valley that is named for a point may lie beside it.", "The highest power factor is sought among the dopings of 10¹⁷ to 10²¹ per cm³ that give the coefficient the carriers' own sign, and leave the Fermi level within 0.5 eV of the gap. At 600 and 900 K it is still rising at one of those limits."]}, "run_times": {"this_property": ["r²SCAN+SOC single point with band energies, 2 runs (27 atoms, 3×3×3 k-mesh): 53 s (bands at 63 k-points) and 82 s (bands at 27 k-points) on 16 vCPUs.", "BoltzTraP2, band interpolation and Boltzmann transport (27 atoms, 52 bands, 50 irreducible k-points): 7 s on 4 vCPUs (AMD EPYC).", "BoltzTraP2, band interpolation and search for valleys (27 atoms, 52 bands, 50 irreducible k-points): 3 s on 4 vCPUs (AMD EPYC).", "Together these used 37 vCPU-minutes."]}}